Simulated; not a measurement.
{"formula": "Ba2AsN2", "space_group": "C2/m", "property": "electric field gradients and quadrupole couplings", "method": {"name": "r²SCAN+rVV10", "program": "dft", "known_error": "In our tests on 74 crystals, none a known magnet or with a U, 83 quadrupole couplings lay typically 10% from the measured ones, but small ones can be far off, and in four salts with nearly degenerate d orbitals Fe's Mössbauer splittings were mostly 1.6 to 3 times too large."}, "notes": ["The gradients are for atoms at rest. Vzz is the tensor's principal value of largest size. A coupling is the size of eQVzz/h, for the isotope's tabulated quadrupole moment Q (Stone, IAEA, INDC(NDS)-0833, 2021).", "The gradients are those of the magnetic state, whose order, uneven filling of the orbitals or slight distortion can give a site a gradient or an asymmetry that the structure's symmetry forbids. Where it makes a site's atoms differ, the largest is given. An NQR line leaves out the hyperfine field of that order, which would split it.", "The remaining notes are on the crystal's structure and ground state.", "r²SCAN+rVV10 can choose the wrong magnetic order, or give one to a crystal that really has none."], "caution": "The crystal's structure or ground state is in some doubt; see the notes after the results.", "structure": {"cell": {"a": 7.978, "b": 4.958, "c": 7.324, "beta": 110.43}, "sites": [["Ba", "4i", 0.2639, 0, 0.7508], ["As", "2a", 0, 0, 0], ["N", "4h", 0, 0.3815, 0.5]], "relaxed_in": "r²SCAN+rVV10", "starting_structure": "a calculated one from the Alexandria database"}, "values": {"sites": {"Ba": {"Vzz_1e21_V_per_m2": 4.52, "asymmetry": 0.47, "isotope": "137Ba", "quadrupole_coupling_size_MHz": 25.8, "highest_NQR_line_MHz": 13.4}, "As": {"Vzz_1e21_V_per_m2": 5.71, "asymmetry": 0.69, "Vzz_axis": "at 70° to its shortest bond (to Ba)", "isotope": "75As", "quadrupole_coupling_size_MHz": 42.9, "highest_NQR_line_MHz": 23.1}, "N": {"Vzz_1e21_V_per_m2": 8.33, "asymmetry": 0.1, "isotope": "14N", "quadrupole_coupling_size_MHz": 4.11, "highest_NQR_line_MHz": 3.19}}}, "ground_state": {"method": "r²SCAN+rVV10", "program": "dft", "energy_above_hull_meV_per_atom": 85, "magnetic_order": "antiferromagnetic"}, "notes_on_the_results": {"notes": ["By Löwdin's projections, As's p orbital along the axis of Vzz holds 1.31 electrons, and the two across it 1.35 each on average. These counts move charge from anions to cations, so they compare only between sites with like neighbours, and to about 0.03 electron. In our tests an imbalance of under 0.2 electron followed the gradient poorly.", "The remaining notes are on the crystal's structure and ground state.", "The crystal's relaxation moved far from the starting structure.", "The crystal's relaxation began in space group C2/c with 10 atoms in the primitive cell, and ended within 0.03 Å of the higher symmetry of space group C2/m.", "In r²SCAN+rVV10, a gap as narrow as this crystal's is often half the real one, or less."]}, "run_times": {"this_property": ["r²SCAN+rVV10 single point with electric field gradients (10 atoms, 160 k-points, spin-polarised): 36 s on 16 vCPUs (AMD EPYC).", "r²SCAN+rVV10 single point (10 atoms, 160 k-points, spin-polarised): 43 s on 16 vCPUs (AMD EPYC).", "Together these used 21 vCPU-minutes."]}}